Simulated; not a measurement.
{"formula": "Li2Pt(IO3)6", "space_group": "P3", "property": "point defect", "of": {"defect": "Cl on O's site", "site": ["O", "3d", 0.2189, 0.1233, 0.2195]}, "method": {"name": "r²SCAN supercell at one k-point, searched from several starting structures in PBEsol, corrected for its size, and set against HSE06's band edges", "program": "VASP 6.6.1, with our DFT code for the band edges and the permittivity, and pydefect 0.10.1 for the correction"}, "notes": ["Only the nearest neighbours are listed, so longer bonds may be left out. In such a compound of Pt, HSE06's gap may be too wide as well as too narrow, and the levels' depths err with it. The edges' error also passes into the formation energies of charged states, and of those with a shallow or localised carrier.", "The remaining notes are on the crystal's structure and ground state.", "In our tests on compounds of Rh, Ir, Pd, Pt or Au with oxygen or a halogen, the gap in r²SCAN was typically 30 to 50% narrower than HSE06's, which may itself be too wide."], "caution": "Some of these results are doubtful; see the notes after them.", "values": {"host_band_gap_eV": 3.54, "stable_charges": [1], "further_charges_may_be_stable": true, "transition_levels": [], "formation_energy_with_fermi_level_at_valence_band_top_eV": {"+1": 0.38}, "formation_energy_with_fermi_level_in_mid_gap_eV": 2.15, "growth_for_these_energies": {"chemical_potentials_from_elements_at_0_K_eV": {"Cl": -1.2, "O": 0.0}, "in_equilibrium_with": ["Cl₂ gas at 1000 K and 1 bar", "solid PtO₂ from the Materials Project", "solid LiIO₃ from the Materials Project"]}}, "structure": {"cell": {"a": 9.285, "c": 5.289}, "sites": [["Li", "1a", 0, 0, 0], ["Li", "1b", "1/3", "2/3", 0.4549], ["Pt", "1c", "2/3", "1/3", 0.553], ["I", "3d", 0.0072, 0.3612, 0.9132], ["I", "3d", 0.3048, 0.3024, 0.4236], ["O", "3d", 0.057, 0.2149, 0.7768], ["O", "3d", 0.1135, 0.5337, 0.6994], ["O", "3d", 0.1717, 0.7229, 0.2343], ["O", "3d", 0.2189, 0.1233, 0.2195], ["O", "3d", 0.463, 0.2088, 0.7655], ["O", "3d", 0.5294, 0.3875, 0.3231]], "relaxed_in": "r²SCAN", "starting_structure": "a guess, made by putting other elements into another crystal's structure, and relaxing or resizing it with learned potentials"}, "ground_state": {"method": "r²SCAN", "program": "our DFT code", "energy_above_hull_meV_per_atom": 0, "magnetic_order": "none"}, "notes_on_the_results": {"notes": ["Charges from +1 to −1 were calculated, in a supercell of 81 atoms whose images lie 10.7 Å apart. There, at one mean-value k-point, away from Γ, VASP relaxed 13 defect structures with PBEsol, and then, with r²SCAN, the best at each charge that the defect held. A relaxation stops, often at its first step in the second functional, once it is predicted to gain under 4 meV more in the first or 8 meV in the second, and that gain is counted. One that runs out of steps may have up to 50 meV left. The size correction (after Kumagai and Oba) uses a static permittivity of 7.0 to 9.1 by axis. Of three sites it is on the one that is lowest at a charge of +1, by 0.19 and 0.55 eV in PBEsol. Its other charges were started only there, and on another site its levels may differ. Of the six sites that O has, only three were calculated.", "Aligned by the mean electrostatic potential, HSE06's valence-band top lies 0.78 eV below r²SCAN's, and its conduction-band bottom 0.40 eV above r²SCAN's, whose gap is 2.35 eV with the supercell's settings. These values leave out spin–orbit coupling, which narrows the ground state's gap by 0.04 eV. Unless it is said below, a deep level stays put while those edges move, so its depth changes by that edge's shift.", "At a charge of +1, it has 1 Li at 2.43 Å and 2 I at 2.51 to 2.97 Å, where O had 2 I at 1.80 to 2.68 Å and 1 Li at 2.11 Å, and lies 0.3 Å off the site, and one I atom has moved 0.7 Å away from the defect's site. At a charge of −1, it has 1 Li at 2.44 Å, 2 I at 2.66 to 2.77 Å and 1 O at 2.91 Å, where O had 2 I at 1.80 to 2.68 Å, 1 Li at 2.11 Å and 1 O at 2.77 Å, and lies 0.4 Å off the site, and one O atom has moved 0.8 Å away from the defect's site.", "By these energies the crystal can't form from I₂ and O₂ at 1000 K and 1 bar (−1.06 eV for I and −1.10 eV for O), so the growth that needs the least of those gases is taken, whether or not it is the best.", "The following capture's numbers are only for information, and aren't settled, since the energy of one of its two charges isn't. At a charge of −1 the defect can capture a hole from the valence-band top, which frees 2.50 eV. The atoms then move, by 4.0 amu^½ Å in mass-weighted distance, and give 0.63 eV to phonons, so the emission peaks at 1.88 eV. Of that relaxation, 0.17 eV is the correction for the cell's size, mostly for the ions' polarisation beyond it. The motion and its forces are only those within the cell. By the forces that set off that motion, the phonons' mean energy is 51 meV, and so the Huang–Rhys factor is 12. That makes the band 0.42 eV wide at half its height in the cold, and 0.48 eV at 300 K. The two states' parabolas cross 1.4 eV up, which is the classical barrier to capture without light. Any error in HSE06's gap passes into these energies. This capture is at the level (0/−1), 2.50 eV above the valence-band top and 1.03 eV below the conduction-band bottom. That isn't among the levels above, since the state at a charge of 0 misses being stable by 0.03 eV where it comes nearest. In that state, with one unpaired electron and 49% of the atoms' spin on one I, it has 1 Li at 2.41 Å and 2 I at 2.73 to 2.82 Å, where O had 2 I at 1.80 to 2.68 Å and 1 Li at 2.11 Å, and lies 0.5 Å off the site.", "At a charge of −1, but for the move of the conduction-band bottom to HSE06's, electrons are bound hardly more deeply than in the perfect crystal, if at all, and may lie on the host. So that charge isn't counted. Whether a charge more negative than +1 is stable isn't known, since that turns on an energy that this method can't give.", "These numbers aren't settled, and are only for information. With the Fermi level at the valence-band top, the formation energy came out at 2.95 eV at a charge of 0 and 5.45 eV at −1. Counted from the valence-band top, the runs put the level (+1/−1) at 2.54 eV."], "on_the_method": {"known_error": "Twenty donors' levels were 0.15 eV from measured ones on average, but the seven deeper than 0.1 eV were 0.4 off and the worst 1.4; formation energies were 0.5 eV off for Schottky and Frenkel pairs, nearly all in halides, and a like calculation of neutral oxygen vacancies was 0.8 eV off."}}, "run_times": {"this_property": ["Our DFT code, r²SCAN single point (27 atoms, 36 k-points): 47 s on 4 vCPUs (Intel Xeon).", "Our DFT code, HSE06 single point with band energies (27 atoms, 36 k-points, bands at 4 k-points): 3.2 min on 16 vCPUs (AMD EPYC).", "Our DFT code, r²SCAN single point with band energies (27 atoms, 48 k-points, bands at 4 k-points): 47 s on 4 vCPUs (Intel Xeon).", "Our DFT code, r²SCAN DFPT Γ-point phonons, permittivity and Born charges with their ground state (27 atoms, 36 k-points, further k-points of its own for the field's response): 3.4 min on 16 vCPUs (Intel Xeon).", "pydefect, finite-size charge corrections, 13 runs: 2 to 3 s each on 4 vCPUs, summing to 28 s.", "Its runs, timed or not, include those on the perfect crystal, and any on an element, but not those behind its hull of competing phases."]}}